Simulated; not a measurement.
{"formula": "K2MnSb2Se6", "space_group": "C2/m", "property": "electric field gradients and quadrupole couplings", "method": {"name": "r²SCAN+rVV10", "program": "dft", "known_error": "In our tests on 74 crystals, none a known magnet or with a U, 83 quadrupole couplings lay typically 10% from the measured ones, but small ones can be far off, and in four salts with nearly degenerate d orbitals Fe's Mössbauer splittings were mostly 1.6 to 3 times too large."}, "notes": ["The gradients are for atoms at rest. Vzz is the tensor's principal value of largest size. A coupling is the size of eQVzz/h, for the isotope's tabulated quadrupole moment Q (Stone, IAEA, INDC(NDS)-0833, 2021). A site's number counts its element's sites in the structure's order.", "Spin–orbit coupling is left out, which can move the gradients at and beside Sb. In our tests it moved some heavy elements' by next to nothing, and Bi's in Bi₂Se₃ by over half.", "The gradients are those of the magnetic state, whose order, uneven filling of the orbitals or slight distortion can give a site a gradient or an asymmetry that the structure's symmetry forbids. Where it makes a site's atoms differ, the largest is given. An NQR line leaves out the hyperfine field of that order, which would split it.", "The remaining notes are on the crystal's structure and ground state.", "Without a U, r²SCAN+rVV10 can turn an insulating sulfide or selenide with moments into a metal, as r²SCAN did GaV₄S₈ in our tests, though most such metals had no gap in HSE06 either.", "r²SCAN+rVV10 can give a metal moments that are too large, or that the real one lacks, and can choose the wrong order."], "caution": "Some of these results are doubtful; see the notes after them.", "values": {"sites": {"K": {"Vzz_1e21_V_per_m2": -2.13, "asymmetry": 0.38, "isotope": "39K", "quadrupole_coupling_size_MHz": 3.1, "highest_NQR_line_MHz": 1.59}, "Mn": {"Vzz_1e21_V_per_m2": 2.34, "asymmetry": 0.17, "isotope": "55Mn", "quadrupole_coupling_size_MHz": 18.7, "highest_NQR_line_MHz": 5.57}, "Sb": {"Vzz_1e21_V_per_m2": 0.78, "asymmetry": 0.32, "Vzz_axis": "at 59° to its shortest bond (to Se)", "isotope": "121Sb", "quadrupole_coupling_size_MHz": 10.2, "highest_NQR_line_MHz": 3.0}, "Se1": {"Vzz_1e21_V_per_m2": 9.32, "asymmetry": 0.52}, "Se2": {"Vzz_1e21_V_per_m2": -13.7, "asymmetry": 0.43}}}, "structure": {"cell": {"a": 6.826, "b": 11.818, "c": 8.178, "beta": 107.27}, "sites": [["K", "4g", 0, 0.1718, 0], ["Mn", "2c", 0, 0, 0.5], ["Sb", "4h", 0, 0.3284, 0.5], ["Se", "4i", 0.2306, 0, 0.3115], ["Se", "8j", 0.2307, 0.1562, 0.7001]], "relaxed_in": "r²SCAN+rVV10", "starting_structure": "a calculated one from the Alexandria database"}, "ground_state": {"method": "r²SCAN+rVV10", "program": "dft", "energy_above_hull_meV_per_atom": 65, "magnetic_order": "ferromagnetic", "kind_of_order_is_decided_in_this_method": false}, "notes_on_the_results": {"notes": ["By Löwdin's projections, Sb's p orbital along the axis of Vzz holds 0.82 electrons, and the two across it 0.81 each on average. These counts move charge from anions to cations, so they compare only between sites with like neighbours, and to about 0.03 electron. In our tests an imbalance of under 0.2 electron followed the gradient poorly.", "At K, Mn, Se1 and Se2, a coarser mesh of k-points may change the gradient by up to a quarter, or by 0.04 × 10²¹ V/m² where it is small.", "The remaining notes are on the crystal's structure and ground state.", "The magnetic order is undecided, since the lowest states are too close to rank with confidence."]}, "run_times": {"this_property": ["r²SCAN+rVV10 single point with electric field gradients, 2 runs (11 atoms, spin-polarised): 2.6 min (288 k-points) and 4.1 min (700 k-points) on 16 vCPUs (Intel Xeon).", "r²SCAN+rVV10 single point (11 atoms, 288 k-points, spin-polarised): 47 s on 16 vCPUs (AMD EPYC).", "Together these used 2.0 vCPU-hours."]}}